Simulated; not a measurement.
{"formula": "Y6Al2N", "space_group": "Fm-3m", "property": "Bader charges", "method": {"name": "r²SCAN, with Bader's analysis of the density", "program": "our DFT code", "known_error": "In our tests on over 100 crystals, our DFT code's and VASP's mean charges of an element differed by 0.01 e in the median, and by about 0.3 e at most, in perchlorates, where our DFT code's match a calculation with all the electrons."}, "notes": ["A Bader charge is not an oxidation state: in a salt it's usually smaller, and in an alloy it also counts how the atoms share the space.", "Our own script averages the atoms' charges, and gives any maximum of the density on a bond between two like atoms of a non-metal or metalloid to those atoms.", "Electrons between the atoms, as in an electride, count as an atom's unless the density has a maximum there."], "structure": {"cell": {"a": 9.609}, "sites": [["Y", "24e", 0.2449, 0, 0], ["Al", "8c", 0.25, 0.25, 0.25], ["N", "4a", 0, 0, 0]], "relaxed_in": "r²SCAN", "starting_structure": "a calculated one from the Alexandria database"}, "values": {"mean_charges_e": {"Y": 1.24, "Al": -2.31, "N": -2.12}, "mean_basin_volumes_Å3": {"Y": 19.6, "Al": 41.6, "N": 15.1}, "electrons_outside_the_atoms_per_formula_unit": 0.69}, "ground_state": {"method": "r²SCAN", "program": "our DFT code", "energy_above_hull_meV_per_atom": 76, "magnetic_order": "none"}, "notes_on_the_results": {"notes": ["The density has maxima away from the nuclei, whose 0.69 electrons per formula unit belong to no atom.", "The basins leave out 3% of the cell, where the density is under 0.001 electrons per bohr³ or belongs to no atom."]}, "run_times": {"this_property": ["Our DFT code, r²SCAN single point with Bader charges (9 atoms, 432 k-points): 19 s on 4 vCPUs (AMD EPYC)."]}}